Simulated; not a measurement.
{"formula": "FrPdIO6", "space_group": "P312", "property": "spin–orbit splittings at the band edges", "method": {"name": "r²SCAN with spin–orbit coupling", "program": "dft", "known_error": "In our tests on 11 semiconductors with no atom heavier than tellurium, r²SCAN's split-off energies were typically 5% under the measured ones (in Carrier and Wei, arXiv:cond-mat/0403409), while its gaps are usually too narrow, and its spin splittings have had only one test against measurement (Sakano et al., arXiv:1205.3005)."}, "notes": ["The bands, and so the gap, were made self-consistent with spin–orbit coupling, with no atom moved.", "Coordinates of k are in the reciprocal axes of the conventional cell.", "The remaining notes are on the crystal's structure and ground state.", "Nearly all the compounds of Fr from which the hull is built are copies of like elements' compounds, so a missing competing phase is likelier than usual.", "In our tests on compounds of Rh, Ir, Pd, Pt or Au with oxygen or a halogen, the gap in r²SCAN was typically 30 to 50% narrower than HSE06's, which may itself be too wide."], "structure": {"cell": {"a": 5.161, "c": 7.033}, "sites": [["Fr", "1a", 0, 0, 0], ["Pd", "1d", "1/3", "2/3", 0.5], ["I", "1f", "2/3", "1/3", 0.5], ["O", "6l", 0.3793, 0.0153, 0.6529]], "relaxed_in": "r²SCAN", "starting_structure": "a guess, made by putting other elements into another crystal's structure, with its cell estimated from like compounds, by learned potentials and a fit to DFT's volumes"}, "values": {"r²SCAN_gap_without_the_coupling_eV": 2.01, "r²SCAN_gap_with_the_coupling_eV": 1.96, "valence_top_at": "near k = (0.67, −0.33, 0.16)", "conduction_bottom_at": "near k = (0.33, 0.33, 0.06)", "valence_spin_splitting_meV": 100, "conduction_spin_splitting_meV": 9}, "ground_state": {"method": "r²SCAN", "program": "dft", "energy_above_hull_meV_per_atom": 0, "magnetic_order": "none"}, "notes_on_the_results": {"notes": ["Without the coupling, neither edge is a threefold level that lies clear of the other bands, so no split-off energy is given.", "Spins at the valence edge: the band's two branches lie 105 meV apart, with their spins along [0 0 1]. The edge is a valley away from the k-points at which time reversal makes them meet, so it has no linear coefficient. Of such points the band comes nearest to the edge at M, 149 meV lower, near which its branches part by 2αk, with α of 0.26 eV Å roughly along [0 3 1] and next to nothing across it.", "Spins at the conduction edge: the band's two branches lie 8.7 meV apart. The edge is a valley away from the k-points at which time reversal makes them meet, so it has no linear coefficient. Of such points the band comes nearest to the edge at L, 188 meV higher, near which its branches part by 2αk, with α of 0.16 eV Å roughly along [0 2 −1] and next to nothing across it."]}, "run_times": {"this_property": ["r²SCAN+SOC single point with band energies (9 atoms, 81 k-points, with a search for the band edges over many further k-points): 92 s on 16 vCPUs (Intel Xeon)."]}}